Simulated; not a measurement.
{"formula": "ZrHTeBr", "space_group": "R3m", "property": "refractive index and optical absorption", "method": {"name": "r²SCAN+rVV10 by independent particles, moved to HSE06's gap, without excitons, local fields, phonons or spin–orbit coupling", "program": "dft", "known_error": "In our tests on 54 crystals with direct gaps over 1.2 eV, it missed the refractive index measured below the gap by 3% on average, while Abbe numbers were about a quarter too high, and absorption near the edge was often only half the measured."}, "notes": ["Local fields would lower the index and the absorption most for light polarised perpendicular to its layers. In our tests on four layered semiconductors, that index less the one within the layers was 0.2 to 0.6 too high, so a large birefringence may be half the real one, and a small one many times too small or of the wrong sign. If p, d or f levels of Te form a band edge, spin–orbit coupling mixes them, which can brighten a weak or forbidden transition, though not one that parity forbids.", "The onsets share the error of HSE06's gap. In our tests on 150 semiconductors to which it gave 1 to 4 eV, HSE06 missed the measured gap by 0.3 eV on average, and was up to about 1 eV too narrow in ionic ones.", "Coordinates of k are in the reciprocal axes of the conventional cell.", "The remaining notes are on the crystal's structure and ground state.", "The gap in r²SCAN+rVV10 is typically 20 to 30% too narrow, by our tests.", "With spin–orbit coupling a gap in r²SCAN+rVV10 is usually too narrow, so it needn't be nearer the real one than the gap without."], "caution": "Some of these results are doubtful; see the notes after them.", "structure": {"cell": {"a": 3.676, "c": 21.736}, "sites": [["Zr", "3a", 0, 0, 0], ["H", "3a", 0, 0, 0.3329], ["Te", "3a", 0, 0, 0.7572], ["Br", "3a", 0, 0, 0.5802]], "relaxed_in": "r²SCAN+rVV10", "starting_structure": "a calculated one from the Alexandria database"}, "values": {"refractive_index_at_long_wavelengths": 2.95, "electronic_permittivity": 8.69, "refractive_index_at_589_nm": 3.46, "refractive_index_at_589_nm_by_polarisation": {"across c": 3.66, "along c": 3.0}, "birefringence_at_long_wavelengths": 0.321, "birefringence_at_589_nm": 0.657, "abbe_number": null, "onset_of_direct_absorption_at_1_per_μm_eV": 2.44, "onset_above_band_gap_eV": 0.43, "onset_of_direct_absorption_at_10_per_μm_eV": 2.49, "direct_absorption_at_589_nm_per_μm": 0, "efficiency_of_an_ideal_solar_cell_0.5_μm_thick_by_direct_absorption_percent": 10.8}, "ground_state": {"method": "r²SCAN+rVV10", "program": "dft", "energy_above_hull_meV_per_atom": 0, "magnetic_order": "none"}, "notes_on_the_results": {"notes": ["Every transition is moved up by 0.40 eV, which makes the least direct gap 2.44 eV, as in HSE06. The band gap in HSE06 is 2.01 eV, and without phonons nothing is absorbed between the two.", "The transition across r²SCAN+rVV10's least direct gap, at a point near k = (0.01, 0.2, 0.12), is weak: its Kane energy 2|p|²/m is 0.24 eV, as a mean over polarisations (0.35 across c and 0.00 along c). The first transition at that point whose mean Kane energy is 1 eV or more lies 0.20 eV higher. But absorption is strong just above that gap, so the transition across the least direct gap doesn't describe the edge.", "The polarisations' onsets lie close together: their spread, from where one reaches 1 per μm to where all do, is 0.01 eV.", "Up to 9 eV, the mean ε₂, smoothed by 0.1 eV, has 5 peaks, of which the lowest in energy and the most prominent are 10 at 2.9 eV, 12 at 5.1 eV, 7.4 at 7.1 eV and 6.8 at 8.1 eV.", "The mean index rises by 0.9691 from 656 to 486 nm, for an Abbe number of 2.5, which doesn't count, since the crystal absorbs at or near those wavelengths.", "Sunlight (AM1.5G) offers 14.4 mA/cm² above the band gap of 2.01 eV, of which a film 500 nm thick on a mirror, with no reflection at its front, absorbs 6.9 by direct transitions. With only the radiative loss of a perfect absorber with that gap, a film's efficiency would be 10.8%. With so indirect a gap a real film also absorbs with a phonon's help, as silicon does, and could be far more efficient.", "Spin–orbit coupling, which is left out, narrows the least direct gap by 0.15 eV, and may move the onsets by as much."]}, "run_times": {"this_property": ["HSE06 single point with band energies (4 atoms, 108 k-points, bands at 5 k-points): 10 s on 16 vCPUs (AMD EPYC).", "r²SCAN+rVV10 single point with independent-particle optics (4 atoms, 242 k-points, 121-point k-mesh for the optics, 40 bands, k·p interpolation between the k-points): 15 s on 4 vCPUs (AMD EPYC).", "r²SCAN+rVV10 single point with independent-particle optics (4 atoms, 242 k-points, 1 k-point for the optics, 13 empty bands): 13 s on 4 vCPUs (AMD EPYC).", "Together these used 4.5 vCPU-minutes."]}}